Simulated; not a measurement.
{"formula": "K3TaF8", "space_group": "P6_3mc", "property": "core-level shift in X-ray photoemission", "of": {"line": "F 1s", "reference": "LiF, in space group 225"}, "method": {"name": "r²SCAN without spin–orbit coupling, with a core electron taken out of one atom in a supercell of 144 atoms, and the valence electrons relaxed (ΔSCF). Our own script subtracts the reference crystal's result", "program": "VASP 6.6.1, with our DFT code and pydefect 0.10.1 for a charged supercell's images", "known_error": "We have set no line of F against a measurement. Counted from the valence band's top, O's line in four ionic oxides came out 1.1 to 1.4 eV too high in our tests, and any such error in the reference's line makes this shift too low, unless this crystal shares it."}, "notes": ["The hole leaves the supercell charged. The screening part includes a correction of +0.74 eV for its periodic images, with the electrons' permittivity of 2.1 that our DFT code gives in r²SCAN.", "Counted from the valence band's top, as the known error's measurements of such crystals are too, a shift tells as much of that top as of the atom's charge. Counted from the Fermi level, as most spectra are, the line would lie higher by up to that top's real distance from the conduction band. The top is r²SCAN's, whose error differs between kinds of state, so a small shift between two crystals with unlike tops may be the functional's.", "The reference is counted from its valence band's top, so the shift is higher than it would be from its Fermi level, by up to its gap. The reference's hole is corrected for its periodic images, and that is subtracted with it.", "The sites of F are numbered as the structure lists them, and a value without a site is the mean over its atoms.", "A positive shift is a higher binding energy than the reference's. The initial-state part is from the level's depth in the ground state, and the screening part is positive where the hole is screened less well than in the reference. Satellites, vibrations and surfaces are left out.", "The level's depth is from the crystal's own cell, and the screening part from two runs of the supercell with the same settings, with the hole and without. There the hole's atom is a species of its own, and the others may have softer PAW files.", "The reference was calculated at its measured structure.", "The remaining notes are on the crystal's structure and ground state.", "The gap of a halide in r²SCAN is typically 25 to 35% too narrow, by our tests."], "values": {"binding_energy_shift_eV": 1.61, "initial_state_part_eV": 2.35, "screening_part_eV": -0.74, "binding_energy_shift_by_site_eV": {"F1": -0.83, "F2": 1.86, "F3": 2.17, "F4": 1.77}, "initial_state_part_by_site_eV": {"F1": -0.21, "F2": 2.61, "F3": 2.93, "F4": 2.53}, "screening_part_by_site_eV": {"F1": -0.62, "F2": -0.75, "F3": -0.76, "F4": -0.76}, "counted_from": "the valence band's top", "reference_counted_from": "the valence band's top"}, "structure": {"cell": {"a": 8.227, "c": 6.242}, "sites": [["K", "6c", 0.1542, 0.8458, 0], ["Ta", "2b", "1/3", "2/3", 0.4953], ["F", "2a", 0, 0, 0.258], ["F", "2b", "1/3", "2/3", 0.8099], ["F", "6c", 0.2008, 0.7992, 0.5733], ["F", "6c", 0.438, 0.562, 0.2889]], "relaxed_in": "r²SCAN", "starting_structure": "a measured one from the Crystallography Open Database"}, "ground_state": {"method": "r²SCAN", "program": "our DFT code", "energy_above_hull_meV_per_atom": 0, "magnetic_order": "none"}, "notes_on_the_results": {"notes": ["Only the shift is given, since we have no measured line of the reference to set a scale."]}, "run_times": {"this_property": ["Our DFT code, r²SCAN DFPT permittivity and Born charges with their ground state (24 atoms, 36 k-points, further k-points of its own for the field's response): 14 s on 16 vCPUs (AMD EPYC).", "pydefect, image-charge correction, 2 runs: 2 s each on 4 vCPUs (AMD EPYC).", "Our DFT code, r²SCAN DFPT permittivity and Born charges with their ground state (2 atoms, 8×8×8 k-mesh, further k-points of its own for the field's response): 19 s on 4 vCPUs (Intel Xeon).", "Its runs, timed or not, include those on its reference."]}}